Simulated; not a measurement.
{"formula": "K2Ba3Cu2Sb2S10", "space_group": "C2/m", "property": "Seebeck coefficient against doping and temperature", "of": {"carriers": "holes"}, "method": {"name": "Boltzmann equation at a constant relaxation time, on HSE06's bands with spin–orbit coupling, as our own script fitted them to its levels and r²SCAN's", "program": "The DFT code and BoltzTraP2 26.3.1", "known_error": "In our only tests with gaps over 1 eV in r²SCAN, on three oxides and TiCoSb, whose gaps reach 2.2 eV, it fell short of all 14 measured coefficients, typically by a third."}, "notes": ["BoltzTraP2 interpolated the bands from 186 k-points that symmetry leaves distinct, and misses further points near the edges by about 2 meV.", "Each mass is that of one parabolic band with as many holes and the same conductivity or Seebeck coefficient.", "The values without an axis are for grains of all orientations side by side. In so low a symmetry the axes are the conductivity's principal ones, which are found anew at each doping and temperature.", "While one sign of carrier conducts, the coefficient depends on how the relaxation time changes with energy, and not on its length. The second set of values has scattering in proportion to the density of states, which in doped crystals missed measurements by more, nearly always falling short, and sometimes had the wrong sign.", "Doping only moves the Fermi level in the static crystal's bands, which is crude at 10²¹ per cm³. Phonon drag and polarons are left out, and whether the crystal can be so doped or so heated isn't calculated.", "The remaining notes are on the crystal's structure and ground state.", "r²SCAN+rVV10 puts Cu's and Ag's filled d levels too high, so such a compound's gap is typically 0.6 to 1.1 eV too narrow, and can close."], "caution": "Some of these results are doubtful; see the notes after them.", "values": {"net_doping_per_cm3": [1e+18, 1e+19, 1e+20, 1e+21], "seebeck_coefficient_microvolt_per_K": {"300 K": [653, 455, 258, 79], "600 K": [726, 527, 330, 141], "900 K": [770, 571, 373, 181]}, "seebeck_coefficient_with_scattering_by_density_of_states_microvolt_per_K": {"300 K": [609, 412, 220, 64], "600 K": [693, 495, 298, 113], "900 K": [740, 541, 344, 153]}, "seebeck_coefficient_by_axis_microvolt_per_K": {"best conducting": {"300 K": [662, 464, 268, 85], "600 K": [726, 528, 330, 136], "900 K": [762, 564, 366, 170]}, "second": {"300 K": [635, 437, 241, 64], "600 K": [713, 515, 317, 133], "900 K": [769, 571, 374, 189]}, "third": {"300 K": [645, 447, 248, 71], "600 K": [745, 547, 351, 183], "900 K": [801, 603, 406, 215]}}, "conductivity_over_relaxation_time_1e18_per_ohm_m_s": {"300 K": [0.01, 0.1, 0.96, 7.0], "600 K": [0.0071, 0.071, 0.69, 5.8], "900 K": [0.0056, 0.056, 0.55, 4.9]}, "conductivity_over_relaxation_time_by_axis_1e18_per_ohm_m_s": {"best conducting": {"300 K": [0.018, 0.18, 1.7, 14], "600 K": [0.013, 0.13, 1.3, 11], "900 K": [0.01, 0.1, 1.0, 9.0]}, "second": {"300 K": [0.0084, 0.084, 0.79, 5.0], "600 K": [0.0052, 0.052, 0.51, 3.9], "900 K": [0.004, 0.04, 0.39, 3.4]}, "third": {"300 K": [0.0037, 0.037, 0.35, 2.1], "600 K": [0.0026, 0.026, 0.26, 2.2], "900 K": [0.0024, 0.024, 0.24, 2.2]}}, "fermi_level_below_the_valence_band_top_eV": {"300 K": [-0.14, -0.08, -0.02, 0.07], "600 K": [-0.34, -0.22, -0.1, 0.05], "900 K": [-0.55, -0.37, -0.19, 0.01]}, "conductivity_mass_in_electron_masses": {"300 K": [2.8, 2.8, 2.9, 4.0], "600 K": [4.0, 4.0, 4.1, 4.9], "900 K": [5.0, 5.0, 5.1, 5.7]}, "seebeck_mass_in_electron_masses": {"300 K": [3.4, 3.4, 3.4, 2.7], "600 K": [3.0, 3.0, 3.0, 2.8], "900 K": [2.8, 2.8, 2.8, 2.7]}, "highest_power_factor_over_relaxation_time_1e10_W_per_m_K2_s": {"300 K": 7.6, "600 K": 12, "900 K": 16}, "doping_at_that_power_factor_per_cm3": {"300 K": 3e+20, "600 K": 6e+20, "900 K": 1e+21}, "seebeck_coefficient_at_that_power_factor_microvolt_per_K": {"300 K": 179, "600 K": 180, "900 K": 181}, "gap_of_these_bands_eV": 2.23}, "structure": {"cell": {"a": 15.725, "b": 7.275, "c": 9.195, "beta": 115.26}, "sites": [["K", "4i", 0.2901, 0, 0.0646], ["Ba", "2a", 0, 0, 0], ["Ba", "4i", 0.1668, 0, 0.5083], ["Cu", "4h", 0, 0.2943, 0.5], ["Sb", "4i", 0.4319, 0, 0.7851], ["S", "4i", 0.381, 0, 0.4943], ["S", "8j", 0.066, 0.148, 0.7383], ["S", "8j", 0.172, 0.2542, 0.214]], "relaxed_in": "r²SCAN+rVV10", "starting_structure": "a calculated one from the Open Quantum Materials Database"}, "ground_state": {"method": "r²SCAN+rVV10", "program": "dft", "energy_above_hull_meV_per_atom": 4, "magnetic_order": "none"}, "notes_on_the_results": {"notes": ["The bands are r²SCAN's, corrected by a fit to HSE06's own levels at 48 k-points. Near the edges the fit misses a point that is left out of it by about 9 meV, on average.", "The bands have a gap of 2.23 eV, against a gap of 1.46 eV in r²SCAN with spin–orbit coupling.", "Within 0.3 eV of their top, the valence bands have maxima at a point near k = (1, 0.37, −0.5) (2 valleys), at a point near k = (0, 0.43, 0) (2 valleys, 0.15 eV lower) and at the zone-boundary point k = (1, 0, −0.5) (one valley, 0.27 eV lower). Here k is in the reciprocal axes of the conventional cell. Near the valence band's top the fit misses one of HSE06's own levels by 33 meV, so a valley there may be only the fit's, and the holes' masses and coefficients may be well off. Valleys with a barrier of under 15 meV between them count as one.", "The highest power factor is sought among the dopings of 10¹⁷ to 10²¹ per cm³ that give the coefficient the carriers' own sign, and leave the Fermi level within 0.5 eV of the gap. At 900 K it is still rising at one of those limits."]}, "run_times": {"this_property": ["r²SCAN single point (19 atoms, 30 k-points): 14 s on 4 vCPUs (AMD EPYC).", "r²SCAN single point (19 atoms, 100 k-points): 11 s on 16 vCPUs (AMD EPYC).", "r²SCAN single point with band energies, 3 runs (19 atoms, 30 k-points): from 10 s (bands at 17 k-points) to 16 s (bands at 67 k-points) on 16 vCPUs (AMD EPYC), summing to 40 s.", "r²SCAN+SOC single point with band energies, 8 runs (19 atoms, 30 k-points): from 18 s (bands at 4 k-points) to 62 s (bands at 63 k-points) on 16 vCPUs, summing to 5.2 min.", "Gaussian-process model of a hybrid's correction to the bands, 4 runs: 1 to 2 s each on 4 vCPUs (Intel Xeon), summing to 7 s.", "HSE06+SOC single point with band energies, 6 runs (19 atoms, 12 k-points, light settings): from 91 s to 2.3 min (both of those: bands at 9 k-points) on 32 vCPUs, summing to 11 min.", "BoltzTraP2, band interpolation and Boltzmann transport (19 atoms, 13 bands, 186 irreducible k-points): 4 s on 4 vCPUs (Intel Xeon).", "BoltzTraP2, band interpolation and search for valleys (19 atoms, 13 bands, 186 irreducible k-points): 2 s on 4 vCPUs (Intel Xeon).", "Together these used 7.5 vCPU-hours."]}}